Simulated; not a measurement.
{"formula": "Cu3O2Cl2", "space_group": "P-1", "property": "magnetic ground state among collinear orders", "method": {"name": "r²SCAN+rVV10", "program": "dft", "known_error": "On insulators without a U in our tests, it told rightly whether a magnet has a net moment or is an antiferromagnet in 124 of 135, missed measured ordered moments by 0.4 μB on average, and gave an order to 9 of 22 that really have none. Its competing phases and elements may have used any of our builds. Put on one zero, their energies agreed within 0.13 meV per atom in nine of ten, but about one magnetic run in fifty ended in another state."}, "notes": ["The moments are spins alone, and a site's is that within a sphere whose radius is about 0.4 of its atom's shortest bond.", "A label such as Cu1 counts that element's sites, in the structure's order.", "Without a U, the gap in r²SCAN+rVV10 of a compound with moments on an open d shell can be several times too narrow."], "caution": "Some of these results are doubtful; see the notes after them.", "values": {"magnetic_order": "antiferromagnetic", "kind_of_order_is_decided_in_this_method": true, "net_moment_μB_per_formula_unit": 0.0, "site_moments_μB": {"Cu1": [0.55, -0.55], "Cu2": [0.55, -0.55], "Cl": [0.1, -0.1]}, "list_of_orders": [{"order": "the ground state's order (spins opposed in half of the Cu2–Cu2 pairs at 2.85 Å, none of the Cu1–Cu2 pairs at 2.89 Å, all at 3.46 Å, none of the Cu2–Cu2 pairs at 3.62 Å, all at 3.74 Å and all of the Cu1–Cu2 pairs at 4.77 Å)", "energy_meV_per_magnetic_atom": -30}, {"order": "spins opposed in half of the Cu2–Cu2 pairs at 2.85 Å, none of the Cu1–Cu2 pairs at 2.89 Å, all at 3.46 Å, all of the Cu2–Cu2 pairs at 3.62 Å, all at 3.74 Å and none of the Cu1–Cu2 pairs at 4.77 Å", "energy_meV_per_magnetic_atom": -29}, {"order": "spins opposed in half of the Cu2–Cu2 pairs at 2.85 Å, all of the Cu1–Cu2 pairs at 2.89 Å, all at 3.46 Å, all of the Cu2–Cu2 pairs at 3.62 Å, all at 3.74 Å and all of the Cu1–Cu2 pairs at 4.77 Å", "energy_meV_per_magnetic_atom": -27}, {"order": "parallel spins", "energy_meV_per_magnetic_atom": 0}]}, "structure": {"cell": {"a": 3.781, "b": 5.675, "c": 5.861, "alpha": 109.96, "beta": 104.73, "gamma": 107.85}, "sites": [["Cu", "1a", 0, 0, 0], ["Cu", "2i", 0.2117, 0.5496, 0.8401], ["O", "2i", 0.228, 0.3839, 0.0801], ["Cl", "2i", 0.2338, 0.8559, 0.6554]], "relaxed_in": "r²SCAN+rVV10", "starting_structure": "a calculated one from the Alexandria database"}, "ground_state": {"method": "r²SCAN+rVV10", "program": "dft", "energy_above_hull_meV_per_atom": 60}, "notes_on_the_results": {"notes": ["By their coarse meshes of k-points, the list's energies can be several meV off.", "Spins are parallel out to 2.82 Å, and opposed in all of the Cu2–Cu2 pairs at 2.84 Å and in all of the Cu1–Cu2 pairs at 2.93 Å. The spins form alternating (1 1 −1) layers, 2.6 Å apart. The pairs that O bridges at over 140° are Cu–O–Cu at 3.78 Å (154°), all opposed.", "This is the lowest state found from 18 collinear starts. The list's distances and energies, per Cu, are from rougher runs with fewer k-points, on the structure relaxed from parallel spins. With the two compared states relaxed and with the full k-points, this state lies 39 meV per Cu below parallel spins. The list leaves out further states, from −24 up."]}}